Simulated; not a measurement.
{"formula": "KUO2(NO3)3", "space_group": "C2/c", "property": "barrier to an ion's migration", "of": {"ion": "K", "charge": 1, "mechanism": "vacancy", "path": "the easiest that leads in all three directions"}, "method": {"name": "r²SCAN in a supercell, on paths from nudged elastic bands in the learned potential PET-OMat", "program": "The DFT code, with UPET 0.3.1 and ASE 3.30 for the paths", "known_error": ""}, "notes": ["The barrier is the least energy, above the lowest form of one isolated vacancy, at which the hops that were found join into one network in three directions. The energy to make the vacancy, its binding to other defects, and zero-point motion are left out.", "The supercell has 64 atoms and repeats every 9.2 Å, with the crystal's lattice held. The vacancy is made by removing K⁺, against a uniform background charge, so no polaron goes with it.", "The potential's own figures come from structures that the learned potential PET-OMat relaxed and DFT didn't. The potential was trained on PBE, and has no notion of charge.", "The search follows a limited number of forms and hops, and can miss a lower path.", "Fixed settings of the search for hops, unless a run says otherwise: BFGS relaxes the defect's forms to 0.015 eV/Å or for 150 steps, whichever comes first. Each hop is first relaxed halfway along, in up to 5 of the roomiest ways past the atoms in between. Only hops that may bear on a barrier, and a few more, get a band, by one of those ways. Another way gets one only if its middle lies below that band's top, so a lower way can be missed. A band starts with 5 to 9 images between its ends, and has springs of 1 eV/Å² and the improved tangent. FIRE moves it to 0.3 eV/Å or for 25 steps, and then, with its top image climbing and looser limits for the others, to 0.04 eV/Å or for 80 steps. A band that passes a resting place is split there. A top image that hasn't settled is then moved on its own, by BFGS. A hop is given up if its ends relax to other places, if over 0.12 eV/Å is left on its top image, or if an atom jumps over 2.2 Å between images. In a larger cell BFGS relaxes each form and saddle to 0.01 eV/Å or for 110 steps, with a saddle kept from moving along its unstable mode, or along its band if none is found. It counts as lost there if its fastest atom's distance to one of its 4 nearest neighbours changes by over 0.3 Å. Any band still running 120 minutes into the search is stopped, and so is any relaxation at 180 minutes.", "Fixed settings of the denser bands in PET-OMat: up to 12 hops that still have no saddle, and may decide the easiest path or the barrier that was asked for, get such bands from two starts, and keep the lower. Those have 7 to 35 images between their ends, whatever number the run has set, and springs of 5 eV/Å². FIRE moves them whole for up to 250 steps, and only then do their top images climb, by BFGS. They are given up 220 minutes into the search, and in this potential the search's other two limits on time are 180 minutes longer than usual.", "Fixed settings of DFT's correction of a hop: it takes up to 10 quasi-Newton steps, which start from the potential's force constants and move no atom over 0.2 Å. They end once the next is predicted to change the energy by under 0.02 eV, or 0.06 after the last that is allowed, and that change is added. A saddle whose first forces reach 0.15 eV/Å (rms) is also tested by a step off it, if any step is left.", "The values leave out spin–orbit coupling.", "The remaining notes are on the crystal's structure and ground state.", "Where empty 5f levels set the gap, that in r²SCAN can be far narrower than a hybrid functional's, and we haven't tested it against measurement.", "With spin–orbit coupling a gap in r²SCAN is usually too narrow, so it needn't be nearer the real one than the gap without."], "caution": "Some of these results are doubtful; see the notes after them.", "structure": {"cell": {"a": 13.427, "b": 9.836, "c": 7.776, "beta": 115.69}, "sites": [["K", "4c", 0.25, 0.25, 0], ["U", "4e", 0, 0.2299, 0.25], ["N", "4e", 0, 0.5244, 0.25], ["N", "8f", 0.164, 0.0768, 0.5698], ["O", "4e", 0, 0.6474, 0.25], ["O", "8f", 0.0682, 0.455, 0.3902], ["O", "8f", 0.0971, 0.019, 0.4162], ["O", "8f", 0.0981, 0.2313, 0.1552], ["O", "8f", 0.1484, 0.2041, 0.5799], ["O", "8f", 0.2372, 0.0158, 0.6972]], "relaxed_in": "r²SCAN", "starting_structure": "a calculated one from the Materials Project"}, "values": {"barrier_in_all_three_directions_eV": 1.54, "hops_calculated_in_DFT": [{"between": "two K sites", "length_Å": 6.13, "direction": "along [101]", "saddle_above_the_lowest_form_eV": 1.24}, {"between": "two K sites", "length_Å": 6.27, "direction": "along ⟨011⟩", "saddle_above_the_lowest_form_eV": 1.54}], "neighbours_of_the_moving_ion": {"at_the_limiting_saddle": "7 O at 2.60 to 2.82 Å and 2 N at 2.98 to 3.04 Å", "nearest_other_atom_there": "N at 3.49 Å", "nearest_O_when_it_is_on_its_lattice_site": "12 at 2.79 to 3.24 Å"}, "by_the_learned_potential_alone": {"barrier_in_all_three_directions_without_size_correction_eV": 1.55, "energies_along_the_limiting_hop_without_size_correction_eV": [0.0, 0.32, 0.85, 1.32, 1.5, 1.55, 1.5, 1.31, 1.02, 0.32, 0.0], "limiting_hop_bows_by_Å": 1.4}}, "ground_state": {"method": "r²SCAN", "program": "dft", "energy_above_hull_meV_per_atom": 0, "magnetic_order": "none"}, "notes_on_the_results": {"notes": ["The search tries no hop longer than 6.7 Å, and the 1.54 eV hop is nearly that long, so it may have missed a lower path.", "The barrier isn't corrected for the strain between the defect and its periodic copies, which is often worth 0.1 eV. The potential's correction, from a cell of 320 atoms (16.6 Å), wasn't applied, since not every form and saddle could be followed into that cell.", "On the potential's vacancy and saddle, r²SCAN found forces of 0.31 eV/Å (rms). Relaxing them in r²SCAN moved atoms by up to 0.16 Å. That took 1 step for the vacancy and 1 step for the saddle.", "The easiest path, which crosses the crystal along [101], takes 1.24 eV, by a calculation that rests partly on structures which only the potential relaxed. The search tries no hop longer than 6.7 Å, and the 1.24 eV hop is nearly that long, so it may have missed a lower path.", "To the potential this lattice is squeezed, with a mean pressure of 1.3 GPa, which can shift its own values.", "In the supercell the potential has 1.32 eV for the saddle that limits its own easiest path, and on the same structures, with no atom moved, a second potential, MACE-MPA-0, has 1.32 eV."]}, "run_times": {"this_property": ["The learned potential PET-OMat, relaxations and nudged elastic bands for a vacancy's hops, then single points of the smaller cell in MACE-MPA-0 (63 atoms, at least 2 paths, minima and saddles relaxed again with 319 atoms): 70 min on 16 vCPUs (AMD EPYC).", "The learned potential PET-OMat, finite-difference Hessian to precondition DFT's steps, 3 runs (63 atoms): 30 to 33 s each on 4 vCPUs (Intel Xeon), summing to 94 s.", "r²SCAN single point, 7 runs (63 atoms, 1 k-point, charged cell): 12 to 27 s each on 4 vCPUs, summing to 2.0 min.", "Together these used 19 vCPU-hours."]}}